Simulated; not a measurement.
{"formula": "EuAlSn", "space_group": "P6_3/mmc", "property": "relaxed structure and formation energy", "method": {"name": "r²SCAN", "program": "dft", "known_error": "On alloys and other crystals with few anions or none in our tests, it missed measured formation enthalpies by 0.05 eV per atom and volumes by 1.5% on average. Its competing phases and elements may have used any of our builds. Put on one zero, their energies agreed within 0.13 meV per atom in nine of ten, but about one magnetic run in fifty ended in another state."}, "notes": ["A learned potential took the relaxation's first steps, and DFT finished it. No distortion of lower symmetry was looked for, except any that an order of spins or orbitals brings, so the crystal may be unstable against one.", "The values with spin–orbit coupling rest on a further run, with no atom moved and the spins started along c. All the others leave it out.", "The hull is built from a list of measured and predicted phases of these elements, in the same method. Most of those were relaxed by a learned potential and then loosely by DFT, which in a few left the potential's cell as it was.", "The states at the Fermi level are averaged over about 0.1 eV.", "A label such as Eu1 counts that element's sites, in the structure's order.", "So a metal's formation energy can be about 0.1 eV too high for each Sn atom, as our fit to measured intermetallics also finds, with a wide scatter. That changes its energy above the hull only where elemental Sn is a competing phase.", "r²SCAN can choose the wrong magnetic order in a metal."], "caution": "Some of these results are doubtful; see the notes after them.", "structure": {"cell": {"a": 4.58, "c": 17.695}, "sites": [["Eu", "2a", 0, 0, 0], ["Eu", "2b", 0, 0, 0.25], ["Al", "4f", "1/3", "2/3", 0.1595], ["Sn", "4f", "1/3", "2/3", 0.6165]], "relaxed_in": "r²SCAN", "before_relaxation": {"source": "a guess, made by putting other elements into another crystal's structure, and relaxing or resizing it with learned potentials", "space_group": "P6_3/mmc", "cell": {"a": 4.595, "c": 17.34}, "sites": [["Eu", "2a", 0, 0, 0], ["Eu", "2b", 0, 0, 0.25], ["Al", "4f", "1/3", "2/3", 0.1585], ["Sn", "4f", "1/3", "2/3", 0.6163]]}}, "values": {"formation_energy_eV_per_atom": -0.581, "energy_above_hull_meV_per_atom": 0, "cohesive_energy_eV_per_atom": 3.59, "band_gap_eV": 0.0, "states_at_fermi_level_per_eV_per_atom": 0.2, "unenhanced_sommerfeld_coefficient_mJ_per_K2_per_mol_of_atoms": 0.47, "density_g_per_cm3": 6.15, "volume_Å3_per_atom": 26.78, "magnetic_order": "ferromagnetic", "kind_of_order_is_decided_in_this_method": false, "net_moment_μB_per_formula_unit": 7.03, "formation_energy_with_spin_orbit_eV_per_atom": -0.584, "band_gap_with_spin_orbit_eV": 0.0, "states_at_fermi_level_with_spin_orbit_per_eV_per_atom": 0.33, "dimensions_of_bonding": 3, "is_polar": false, "nearest_neighbours_Å": {"Al–Sn": 2.75, "Eu–Al": 3.09, "Eu–Sn": 3.35}, "neighbours": {"Eu1": "6 Sn at 3.35 Å and 6 Al at 3.87 Å", "Eu2": "6 Al at 3.09 Å and 6 Sn at 3.55 Å", "Al": "3 Sn at 2.75 Å, 6 Eu (3 at 3.09 and 3 at 3.87 Å) and 1 Al at 3.20 Å", "Sn": "3 Al at 2.75 Å and 6 Eu (3 at 3.35 and 3 at 3.55 Å)"}, "lowest_mixture_of_other_formulas": [{"formula": "EuAl4", "space_group": "I4/mmm", "share_of_atoms": 0.417, "formation_energy_eV_per_atom": -0.314, "structure_is_from": "the Materials Project"}, {"formula": "Eu3Sn5", "space_group": "Cmcm", "share_of_atoms": 0.333, "formation_energy_eV_per_atom": -0.672, "structure_is_from": "the Materials Project"}, {"formula": "EuSn", "space_group": "Cmcm", "share_of_atoms": 0.25, "formation_energy_eV_per_atom": -0.806, "structure_is_from": "the Materials Project"}], "energy_above_that_mixture_meV_per_atom": -24}, "notes_on_the_results": {"notes": ["The formation energy is relative to distorted bcc Eu (antiferromagnetic in r²SCAN), fcc Al and grey Sn.", "Learned potentials relaxed some other structures of this formula and put them higher, and DFT didn't calculate them, so one may still be lower. The nearest are in space groups P-6m2 and I4_1md, and are estimated to lie about 50 and 50 meV per atom higher.", "The relaxed crystal is itself among the listed phases, one built by analogy with a form of EuGaSn.", "The magnetic order is undecided, since the lowest states are too close to rank with confidence.", "Its electrons could fill whole bands, but these overlap the next by at least 0.76 eV."]}, "run_times": {"relaxation_and_ground_state": ["The learned potential PET-OMat, first guess at the structure, which DFT may not use (12 atoms): 9 s on 4 vCPUs (AMD EPYC).", "r²SCAN single point, 4 runs (12 atoms, spin-polarised): from 10 s (50 k-points) to 13 s (128 k-points, light settings) on 4 vCPUs (AMD EPYC), summing to 44 s.", "r²SCAN single point, 7 runs (spin-polarised): from 8 s (12 atoms, 432 k-points) to 55 s (24 atoms, 216 k-points) on 16 vCPUs (AMD EPYC), summing to 2.4 min.", "r²SCAN relaxation (12 atoms, 192 k-points, spin-polarised, 7 steps): 13 s on 16 vCPUs (AMD EPYC).", "r²SCAN single point with band energies (12 atoms, 432 k-points, bands at 78 k-points, spin-polarised): 16 s on 16 vCPUs (AMD EPYC).", "r²SCAN single point with density of states (12 atoms, 98 k-points, 784-point k-mesh for the density of states, spin-polarised): 10 s on 16 vCPUs (AMD EPYC).", "r²SCAN+SOC single point with density of states (12 atoms, 98 k-points, 784-point k-mesh for the density of states): 30 s on 16 vCPUs (AMD EPYC).", "Together these used 60 vCPU-minutes."]}}